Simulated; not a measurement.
{"film": "Ni", "face": "Ni(111)", "precursor": "Ni(acac)2", "co_reactants": ["chd"], "abbreviations": {"Hacac": "acetylacetone (enol), C5H8O2", "acac": "acetylacetonate, C5H7O2", "chd": "1,3-cyclohexadiene, C6H8", "C6H6": "benzene, C6H6"}, "about": "A calculated cycle of thermal atomic layer deposition (ALD), in growth on one face of the film itself, so it says nothing of nucleation on another material. Its values are calculated, and use a measurement only where they say so. The precursor and the process may never have been tried, and volatility wasn't calculated. * marks an adsorbed species, (g) a gas and (s) a solid. Formulas show which atoms are joined, and no multiple bonds.", "caveat": "In rev-vdW-DF2's tests of this slab with Cl, CO and an adatom, a finer k-mesh than the energies' moved an energy of adsorption by up to 0.01 eV (0.8%), a wider cell (where the site was the same) by 0.007 eV (0.4%), and more held layers by 0.01 eV (0.6%), where the percentages are of those energies' mean size. r²SCAN+rVV10 makes the clean slab a stronger magnet than rev-vdW-DF2 does (0.81 μB an atom against 0.65), and can stand apart on it: counted from CH₄ and H₂, it puts a C atom 0.48 eV higher, against at most 0.13 on the pure metals without spin.", "series": ["Thermal ALD on Ni(111) with chd, in which the metal's precursor changes", "Thermal ALD on Ni(111) from Ni(acac)2, in which the co-reactant changes", "Thermal ALD from Ni(acac)2 and chd, in which the film or its face changes"], "conditions": "Ni(acac)2 at 10 Pa for 2 s, then chd at 100 Pa for 10 s, each followed by 5 s in vacuum.", "method": {"slab": "The slab was cut from the crystal at rev-vdW-DF2's lattice (a = 3.497 Å), and is 6.1 Å thick, with its lowest 50% of atoms held. It's a magnet in rev-vdW-DF2, with up to 0.7 μB on an atom, and the learned potentials that proposed its structures take no spin.", "dft": "Plane-wave PAW DFT in our DFT code. Each adsorbed fragment and each step was calculated alone on a slab about 11 to 14 Å wide. Learned potentials proposed poses and paths, and rev-vdW-DF2 gave the structures and the adsorbates' harmonic vibrations. r²SCAN+rVV10, optB88-vdW and RPBE are single points on those. optB88-vdW is close kin to rev-vdW-DF2, so their agreement shows little. RPBE has no dispersion, and can leave a molecule unbound on those structures, which acts as a false barrier to its landing, so its kinetics means little for bulky precursors.", "network": "The steps were listed by rule: the loss of each ligand, the scissions of small fragments, chosen transfers of H and of ligands, and the ways to volatile products. A step outside that list may be faster. A metal complex or silane that any of our cycles doses is taken only in the pose in which it lands, even where a step makes it on the face. Some have a form that is lower by 0.2 to about 2 eV, so such a step can be far too slow. A larger ligand breaks down only by the one or two routes that a rough search with the learned potential PET-MAD found easiest, and takes H in one order. That choice matters: for one Ru precursor, adding other cycles' carbon fragments cut the growth 7 to 600 times, and the precursor's own deposition thousands of times.", "rates": "Harmonic transition-state theory, on the adsorbates' own modes less a saddle's lowest, with those under 50 cm⁻¹ raised to that, and ideal gases with their full entropy. There's no tunnelling, and equivalent paths count once. Diffusion and a molecule's landing in its adsorbed state are assumed to have no barrier. An atom joins or leaves a solid, with no barrier, as a bare adatom. On a flat face a lone one usually lies well above the solid, so the last ligand may leave more easily at a real step or island. A metal atom can also do so with one of the face's O, as at a kink, and in a further run with one halogen. Either can give etching, which may or may not be real. Where DFT's layers of a compound film's own elements, or of Al or Zn, gather into islands, atoms also pass straight between those and the solids, which can speed etching as well as growth, though a step's values are a lone adatom's. Other atoms first have to leave theirs.", "simulation": "Our own mean-field rate equations, with 15 sites a nm² and nothing fitted to measurements, ran from the clean face for up to 100 cycles. Residues can go on building up for thousands, so even a growth that isn't marked as still changing may later fall, or stop. By-products never return, one with a metal, Si or B but no C or H leaves no faster than its vapour pressure in that functional allows (where it isn't also a reactant, and the calculated solids and 100 Pa of O2 can make it up; RPBE's is often many powers of ten above the others', and can give false etching), and the face keeps its structure. In a cycle, residues stay on top and block the face, and a solid that their chemical potentials favour is only noted. The precursor was also run by itself, on the steps that all its cycles on this face share, and once more with its metal's carbides, nitrides, oxides and phosphides free to grow and one atomic layer of the film within reach. Any carbon of its own can also become graphite, with no barrier, in a third such run, and in no other. In those three its own O, and its N except on a nitride, are crowded as its other fragments are. No other solid has a surface of its own, so the model can miss the growth of an oxide that ends a real window. The cycles ended sooner only where they repeated exactly, or were very slow to integrate. Any others are marked as still changing if their deposit varied by over 5% plus 0.005 atoms a nm² in the last 30, unless they swing. A swing's mean can depend on the time steps. Bare foreign adatoms that are under 1e-20 a site name no solid, unless the face also holds islands of them, or bare carbon chains.", "crowding": "A fragment's binding weakens as in DFT's layers of it, or of one with the same two or more atoms other than H, and steeply beyond the densest, which a small cell can make too sharp for a large ligand. Any other, and NH3, is raised by the layer's spreading pressure times its van der Waals footprint, and if it's volatile by at most its binding. Any attraction in DFT's layers is left out, unless single atoms gather into islands. A gas with a calculated vapour pressure counts as volatile above 1e-4 Pa, a sharp switch that can itself start or stop the growth. Only this cycle's own layers lend their curves, so another cycle on this face may crowd the same fragment differently. A molecule that may lie on top of the layer takes almost no room, so one that evaporates slowly can pile up past a layer. A metal complex's saddle is raised as its reactants are, and any other by the mean of its two sides. There are no hydrogen bonds between unlike species, so NH3 and H2O are hindered too much. In 5678 of our rev-vdW-DF2 calculations of a fragment or a saddle in a layer of another, made after this rule was chosen, the mean rise was 0.52 eV, and 0.80 eV by this rule, whose mean error was 0.50 eV (77% of the rises' mean size). 40% of those layers were of O, CO, Cl or F, and 75% on pure metals. A full layer can jam, since a step's products need their whole size in it, which can give a false lack of growth. Growth can be very sensitive to those sizes: making one residue 7% smaller cut one cycle's a hundredfold, and giving fragments that differ only in H their own sizes, in place of one, moved some onsets by over 200 K, in several functionals alike. The model also assumes that H crowds only H, that bare metal atoms crowd only each other, that a co-reactant's own O, N, halogen, Si, B, Al or Zn species crowd only each other (but for O beside a halide or oxide precursor), and that all the rest crowd each other. In DFT's layers those groups do crowd each other. The assumption stands in for a real layer's defects and for reactions on top of it, so the groups' amounts can add up to more than a real face holds. One further run has a single group. Where a layer was calculated in two cells, and its lone fragment binds more strongly in the wider one than in the narrower, that gain is left out, as is any smaller repulsion."}, "checks_against_measurements": ["This model missed our pass mark against published processes (70% of each outcome right, and temperatures within 50 K, better than guessing their median and 75% in order). So did an earlier version, whose cases guided its changes. It ran at its own doses, on flat faces, and is fitted to no case, but wasn't built blind to any. Growth counted, self-limited or not, at any temperature that the paper tried, unless one foreign solid stayed favoured. The figures are rev-vdW-DF2's. Its new cases are too few for a pass. Of 6 processes that grew the metal, it grew it in 3, but all of those are just old cases with one more dose. In 6 that grew an oxide or a nitride, it grew no metal, but nothing else either. For 7 precursors, its temperatures of decomposition were a mean 219 K from the published ones (42% of the absolute temperature; +162 K with its sign), or 120 K (23%; +40 K) if their carbon can become graphite, against 85 K for guessing their median. Many of the published ones are only upper bounds, and one is disputed. On the old cases, which are no test of the changes, it grew the metal in 19 of the 24 that did (RPBE in 4, and rev-vdW-DF2 in 2 if every adsorbate crowds every other), and wrongly in 3 of the 11 that didn't. It was off by 78 K (16%; +58 K) in 18 lowest reported temperatures of growth, against 47 K for guessing, and by 267 K (50%; +255 K) in 8 of decomposition, or 126 K (24%; +37 K) with graphite, against 86 K. Temperatures outside 50 to 650 °C count as those ends, and without graphite 9 of the 15 precursors didn't decompose below 650 °C. Most of the processes that grew the metal burn the ligands of Ru, Rh or Ir, and none confirms the model's growth from a chloride, or of a silicide or an aluminide.", "The model also missed our pass mark on published processes for Co, Cu, Ni, Pt, W and four nitrides, with no silicide or aluminide among them. They were listed beforehand, but the model was then changed after runs on closely related cycles, and a few weren't calculated. In rev-vdW-DF2 it grew the metal in 13 of 15 that did (7 if every adsorbate crowds every other, and 4 in RPBE), though two of those were only a Cu precursor's own decomposition. The count stayed at 13 until more of nitrogen's steps were added, which made it 14, but that came after these results had been seen, so the gain is no test. It grew the metal in just 2 of 12 more that had been set aside as poorer tests. It grew a conducting nitride in 2 of 10 that did, and only from 450 °C. Of 28 that gave an oxide, another nitride or nothing, it wrongly grew the conductor in 11 (4 with that crowding), and nothing in 14. With O₂ or O₃ as the only co-reactant, all 12 processes of Co, Cu, Ni and W really gave oxides, but it gave the metal in 7. It was off by a mean 122 K (23% of the absolute temperature; +89 K with its sign) in 11 lowest reported temperatures of growth, most of all on the nitrides, against 79 K for guessing their median. In 11 temperatures of decomposition, many only bounds and none on Cu or Ni, it was off by 264 K (51%; +264 K), or 135 K (26%; +84 K) with graphite, against 66 K. Those figures count as 650 °C the 2 that didn't grow below that, and the 7 that didn't decompose (1 with graphite).", "Against the tabulated enthalpies of 26 whole reactions of 12 precursors (halides, carbonyls and RuO₄), for each molecule of precursor, the mean absolute error was 1.57 eV (47% of the mean size) in rev-vdW-DF2, 1.59 (47%) in r²SCAN+rVV10, 1.94 (57%) in optB88-vdW and 1.76 (52%) in RPBE. Every one was too far uphill in every method, so the methods' spread doesn't show this error. VASP repeated three of them in all but RPBE, and was a further 0.05 to 0.36 eV uphill (2% to 13% of the error). In rev-vdW-DF2, 93 differences between them of over 0.3 eV (5.1 on average) were 15% off, and 95% had the right sign. So rev-vdW-DF2 missed our pass mark (0.5 eV and 15%). For 3 that burn two precursors' ligands, the mean absolute error was 5.53 eV (8.9% of the mean size) in rev-vdW-DF2, 4.46 (7.1%) in r²SCAN+rVV10, 5.67 (9.1%) in optB88-vdW and 4.88 (7.8%) in RPBE. So rev-vdW-DF2 missed our pass mark (the same).", "Against 15 barriers of small molecules on Ru, Rh, Ir and NiAl, derived from measurements (three are those of functionals that match molecular beams, one of them RPBE), the mean absolute error was 0.41 eV (46% of the mean size) in rev-vdW-DF2, 0.50 (55%) in r²SCAN+rVV10, 0.35 (39%) in optB88-vdW and 0.16 (18%) in RPBE. On average rev-vdW-DF2 put the 7 from the gas 0.56 eV (77%) too low, the 5 splittings on the surface 0.29 eV (31%) too low and the 3 recombinations 0.28 eV (22%) too high. In rev-vdW-DF2, 29 differences between them of over 0.2 eV (0.87 on average) were 58% off, and 86% had the right sign. So rev-vdW-DF2 missed our pass mark (0.2 eV and 25%, with differences under 50% off and 85% right in sign). RPBE met it. Trends between faces are barely tested. No measured case had a halogen, a precursor or a large ligand, or was on Mo or a silicide.", "Against 9 binding energies of H, O and small molecules on Ru, Rh and Ir, derived from measurements, the mean absolute error was 0.33 eV (29% of the mean size) in rev-vdW-DF2, 0.49 (43%) in r²SCAN+rVV10, 0.33 (29%) in optB88-vdW and 0.29 (25%) in RPBE. In rev-vdW-DF2, all of them were too strong. RPBE's error is mostly that of NH₃ and two alkanes, which it binds too weakly or not at all. In rev-vdW-DF2, 7 differences between them of over 0.2 eV (0.61 on average) were 25% off, and 100% had the right sign. So rev-vdW-DF2 missed our pass mark (0.2 eV and 25%, with differences under 50% off and 85% right in sign). Trends between faces are barely tested. No measured case had a halogen, a precursor or a large ligand, or was on Mo or a compound."], "this_network": {"fragments": 70, "steps": {"with a saddle": 96, "with no saddle on their lowest proposed path": 1}, "layers": 11}, "how_steps_are_given": "Each functional's list is the reaction energy and the barrier (electronic, in eV), and log10 of the rate constant per second at 200, 300 and 400 °C. All are for the bare face, and count from reactants that lie apart, so crowding changes them. A rate is the constant times each reactant's coverage, and a landing's is for one site at its dose's pressure. The bonds and the prefactor are rev-vdW-DF2's, and the prefactor goes with the electronic barrier at 300 °C. The lists of fastest steps rank only scissions, chosen transfers and desorption, and not additions or most other reverse steps, which may be faster.", "cycle": {"simulation": "rev-vdW-DF2's at 300 °C", "outcome": "self-limited growth, with solid C favoured", "its last cycle's balance for each Ni atom, to two figures, without traces but with side reactions, which an endless supply of gas can make huge": "Ni(acac)2(g) + 2.6e+07 chd(g) → Ni(s) + 0.68 cyclo[CH2CH2CH2CH2CHCH](g) + 2.6e+07 C6H6(g) + 2.6 C2H4(g) + 4 CO(g) + 2.6e+07 H2(g) + 0.92 CH4(g)", "route": "One closed route along that cycle's net flows, for one unit of Ni. Others run beside it, so its net reaction needn't be the balance.", "net": {"reaction": "Ni(acac)2(g) + 21/5 chd(g) → Ni(s) + 21/5 C6H6(g) + 3 C2H4(g) + 4 CO(g) + 26/5 H2(g)", "electronic energy, and free energy at 200, 300 and 400 °C with each gas at 1 bar, in eV": {"rev-vdW-DF2": [6.13, -2.89, -4.44, -6.0], "r²SCAN+rVV10": [7.18, -1.84, -3.39, -4.95], "optB88-vdW": [5.74, -3.27, -4.83, -6.39], "RPBE": [4.19, -4.82, -6.38, -7.94]}, "agreement": "The functionals agree on the sign at 300 °C, where they differ by up to 2.99 eV, or 63% of its mean size.", "by_other_methods": {"about": "Enthalpy at 298 K, partly from measurement. The gases and the solid's free atoms are in each method, in Gaussians, with rev-vdW-DF2's vibrations. The atoms condense by their elements' measured enthalpies of sublimation (CRC Handbook, 2000), and a compound forms from its elements in rev-vdW-DF2. It has no spin–orbit coupling, whose lowering of a heavy atom would put deposition further downhill. No rate or simulation uses it. Against the tabulated enthalpies of 12 reductions of gaseous halides and oxides by H₂, the mean absolute error was 0.46 eV (20% of the mean size) in ωB97M-V, 0.55 (23%) in ωB97M(2) and 0.35 (15%) in CCSD(T). So ωB97M-V missed our pass mark (0.5 eV and 15%). On the 26 reactions by which the slabs' methods were checked, the mean absolute error was 0.72 eV (21% of the mean size) in ωB97M-V, 0.85 (25%) in ωB97M(2) and 0.32 (9.4%) in CCSD(T). On the 3 that burn ligands, the mean absolute error was 1.68 eV (2.7% of the mean size) in ωB97M-V, 1.68 (2.7%) in ωB97M(2) and 0.32 (2.1%) in CCSD(T) (on the 1 that gave a value). No scored case had Rh or Ir. The double hybrid ωB97M(2) can break down on Ni and Co complexes: it gives 4.0 eV for Ni(CO)4 → Ni + 4 CO, over twice CCSD(T)'s 1.9. No scored case had Co.", "enthalpy_at_25_°C_eV": {"CCSD(T)": 3.75, "ωB97M-V": 3.72, "ωB97M(2)": 4.21}}}, "doses": [{"dose": "Ni(acac)2", "sum": "Ni(acac)2(g) → Ni(s) + 6/5 CHCCHCHC* + 4 CO(g) + 26/5 H2(g)", "steps": [{"step": "Ni(acac)2(g) → Ni(acac)2*", "rev-vdW-DF2": [-2.17, 0.0, 3.7, 3.7, 3.6], "r²SCAN+rVV10": [-2.93, 0.0, 3.7, 3.7, 3.6], "optB88-vdW": [-2.18, 0.0, 3.7, 3.7, 3.6], "RPBE": [1.53, 1.53, -20.2, -17.4, -15.4]}, {"step": "Ni(acac)2* → Ni(CH3C(O)CHC(CH2)O)(acac)* + H*", "rev-vdW-DF2": [-0.3, 0.44, 10.3, 10.9, 11.4], "r²SCAN+rVV10": [-0.62, 0.17, 13.0, 13.1, 13.1], "optB88-vdW": [-0.28, 0.49, 9.8, 10.5, 11.0], "RPBE": [-0.27, 0.43, 10.5, 11.1, 11.5], "bonds_at_the_saddle": "C–H 1.45 Å", "log10_prefactor": 14.8}, {"step": "Ni(CH3C(O)CHC(CH2)O)(acac)* → Ni(acac)* + CH3C(O)CHC(CH2)O*", "rev-vdW-DF2": [0.56, 0.98, 3.1, 5.0, 6.2], "r²SCAN+rVV10": [0.72, 1.06, 2.3, 4.2, 5.6], "optB88-vdW": [0.54, 0.96, 3.4, 5.2, 6.4], "RPBE": [-0.55, 0.63, 6.8, 8.0, 8.8], "bonds_at_the_saddle": "Ni–O 2.53 Å", "log10_prefactor": 13.6}, {"step": "Ni(acac)* → Ni(CH3C(O)CHC(CH2)O)* + H*", "rev-vdW-DF2": [-0.26, 0.46, 8.8, 9.4, 9.8], "r²SCAN+rVV10": [-0.41, 0.36, 9.8, 10.2, 10.5], "optB88-vdW": [-0.16, 0.6, 7.3, 8.1, 8.7], "RPBE": [0.6, 1.32, -0.3, 1.8, 3.3], "bonds_at_the_saddle": "C–H 1.45 Å", "log10_prefactor": 13.4}, {"step": "Ni(CH3C(O)CHC(CH2)O)* → Ni* + CH3C(O)CHC(CH2)O*", "rev-vdW-DF2": [0.57, 0.85, 4.1, 5.7, 6.8], "r²SCAN+rVV10": [0.6, 0.94, 3.2, 4.9, 6.1], "optB88-vdW": [0.65, 0.84, 4.2, 5.8, 6.8], "RPBE": [0.79, 0.92, 3.3, 5.0, 6.2], "bonds_at_the_saddle": "Ni–O 2.52 Å", "log10_prefactor": 13.1}, {"step": "CH3C(O)CHC(CH2)O* → CH2C(O)CHC(CH2)O* + H*", "times": "2", "rev-vdW-DF2": [-0.03, 0.59, 7.7, 8.6, 9.2], "r²SCAN+rVV10": [-0.01, 0.77, 5.8, 7.0, 7.9], "optB88-vdW": [0.06, 0.66, 7.0, 8.0, 8.7], "RPBE": [0.25, 0.73, 6.3, 7.4, 8.2], "bonds_at_the_saddle": "C–H 1.47 Å", "log10_prefactor": 13.8}, {"step": "CH2C(O)CHC(CH2)O* → CH2C(O)CHCO* + CH2*", "times": "2", "rev-vdW-DF2": [0.37, 0.98, 4.1, 5.8, 7.0], "r²SCAN+rVV10": [0.48, 1.06, 3.2, 5.1, 6.4], "optB88-vdW": [0.49, 1.02, 3.7, 5.4, 6.7], "RPBE": [0.43, 0.96, 4.3, 5.9, 7.1], "bonds_at_the_saddle": "C–C 2.04 Å", "log10_prefactor": 14.4}, {"step": "CH2C(O)CHCO* → CH2C(CH)O* + CO*", "times": "2", "rev-vdW-DF2": [-0.39, 0.61, 7.4, 8.5, 9.2], "r²SCAN+rVV10": [-0.12, 0.84, 4.9, 6.4, 7.5], "optB88-vdW": [-0.4, 0.62, 7.3, 8.4, 9.2], "RPBE": [-0.54, 0.52, 8.3, 9.2, 9.9], "bonds_at_the_saddle": "C–C 1.86 Å", "log10_prefactor": 13.8}, {"step": "CH2C(CH)O* → CH2CO* + CH*", "times": "2", "rev-vdW-DF2": [-0.19, 0.53, 8.0, 9.0, 9.7], "r²SCAN+rVV10": [0.01, 0.6, 7.3, 8.4, 9.2], "optB88-vdW": [-0.16, 0.54, 7.9, 8.9, 9.6], "RPBE": [-0.27, 0.49, 8.5, 9.4, 10.0], "bonds_at_the_saddle": "C–C 1.92 Å", "log10_prefactor": 13.7}, {"step": "CH2CO* → CHCO* + H*", "times": "2", "rev-vdW-DF2": [-0.42, 0.43, 10.0, 10.6, 11.0], "r²SCAN+rVV10": [-0.39, 0.49, 9.4, 10.1, 10.6], "optB88-vdW": [-0.33, 0.55, 8.8, 9.6, 10.2], "RPBE": [-0.35, 0.49, 9.4, 10.0, 10.5], "bonds_at_the_saddle": "C–H 1.39 Å", "log10_prefactor": 14.4}, {"step": "CHCO* → CO* + CH*", "times": "2", "rev-vdW-DF2": [-0.83, 0.31, 10.2, 10.8, 11.2], "r²SCAN+rVV10": [-0.58, 0.49, 8.3, 9.2, 9.8], "optB88-vdW": [-0.88, 0.3, 10.3, 10.9, 11.2], "RPBE": [-0.91, 0.24, 10.9, 11.4, 11.7], "bonds_at_the_saddle": "C–C 1.80 Å", "log10_prefactor": 13.5}, {"step": "CO* → CO(g)", "times": "4", "rev-vdW-DF2": [2.01, 2.01, -4.7, -1.1, 1.4], "r²SCAN+rVV10": [2.03, 2.03, -4.9, -1.3, 1.2], "optB88-vdW": [1.93, 1.93, -3.9, -0.4, 2.0], "RPBE": [1.48, 1.48, 1.0, 3.6, 5.4], "log10_prefactor": 16.5}, {"step": "CH2* → CH* + H*", "times": "2", "rev-vdW-DF2": [-0.38, 0.29, 10.8, 11.2, 11.5], "r²SCAN+rVV10": [-0.29, 0.35, 10.0, 10.6, 11.0], "optB88-vdW": [-0.36, 0.31, 10.5, 10.9, 11.3], "RPBE": [-0.33, 0.32, 10.4, 10.9, 11.3], "bonds_at_the_saddle": "C–H 1.67 Å", "log10_prefactor": 13.7}, {"step": "Ni* → Ni(s)", "reaction_energy_eV": {"rev-vdW-DF2": -1.17, "r²SCAN+rVV10": -1.26, "optB88-vdW": -1.11, "RPBE": -1.05}}, {"step": "2 H* → H2*, with no saddle by assumption", "times": "26/5", "note": "Many starts of H2* fell apart as they relaxed on the learned potential PET-MAD, so the simulation lets it split and rejoin with no saddle, beside any path that has one. DFT didn't test that.", "reaction_energy_eV": {"rev-vdW-DF2": 0.82, "r²SCAN+rVV10": 0.85, "optB88-vdW": 0.79, "RPBE": 0.76}}, {"step": "H2* → H2(g)", "times": "26/5", "rev-vdW-DF2": [0.26, 0.26, 11.8, 12.2, 12.4], "r²SCAN+rVV10": [0.35, 0.35, 10.9, 11.4, 11.7], "optB88-vdW": [0.2, 0.2, 12.5, 12.7, 12.9], "RPBE": [0.0, 0.0, 13.0, 13.1, 13.1], "log10_prefactor": 14.4}, {"step": "CHCHCCHCHC* → CCHCHCCHC* + H*", "times": "12/5", "rev-vdW-DF2": [0.02, 0.64, 7.8, 8.8, 9.6], "r²SCAN+rVV10": [0.11, 0.7, 7.2, 8.4, 9.2], "optB88-vdW": [-0.01, 0.63, 7.9, 8.9, 9.7], "RPBE": [-0.08, 0.54, 8.8, 9.7, 10.3], "bonds_at_the_saddle": "C–H 1.75 Å", "log10_prefactor": 14.5}, {"step": "CCHCHCCHC* → CCHCHC* + CHC*", "times": "12/5", "rev-vdW-DF2": [0.17, 1.12, 2.0, 4.0, 5.4], "r²SCAN+rVV10": [0.06, 1.06, 2.7, 4.5, 5.8], "optB88-vdW": [0.3, 1.21, 1.1, 3.2, 4.7], "RPBE": [0.37, 1.22, 0.9, 3.1, 4.6], "bonds_at_the_saddle": "C–C 2.10 Å", "log10_prefactor": 13.8}, {"step": "2 CHC* → CCHCHC*", "times": "6/5", "rev-vdW-DF2": [-0.29, 1.1, 1.1, 3.2, 4.6], "r²SCAN+rVV10": [-0.21, 1.11, 1.0, 3.1, 4.5], "optB88-vdW": [-0.34, 1.11, 1.0, 3.1, 4.6], "RPBE": [-0.37, 1.12, 0.9, 3.0, 4.5], "bonds_at_the_saddle": "C–C 1.98 Å", "log10_prefactor": 12.8}, {"step": "CCHCHC* + CH* → CHCCHCHC*", "times": "18/5", "rev-vdW-DF2": [-0.39, 0.72, 5.4, 6.7, 7.7], "r²SCAN+rVV10": [-0.41, 0.66, 6.0, 7.3, 8.1], "optB88-vdW": [-0.43, 0.75, 5.0, 6.4, 7.4], "RPBE": [-0.55, 0.77, 4.8, 6.3, 7.3], "bonds_at_the_saddle": "C–C 1.93 Å", "log10_prefactor": 13.0}, {"step": "CHCCHCHC* + CH* → CHCHCCHCHC*", "times": "12/5", "rev-vdW-DF2": [0.2, 1.01, 2.2, 4.1, 5.4], "r²SCAN+rVV10": [0.0, 0.95, 2.8, 4.6, 5.8], "optB88-vdW": [0.19, 1.03, 1.9, 3.9, 5.2], "RPBE": [0.33, 1.05, 1.7, 3.7, 5.1], "bonds_at_the_saddle": "C–C 1.98 Å", "log10_prefactor": 12.9}]}, {"dose": "chd", "sum": "21/5 chd(g) + 6/5 CHCCHCHC* → 21/5 C6H6(g) + 3 C2H4(g)", "steps": [{"step": "chd(g) → chd*", "times": "21/5", "rev-vdW-DF2": [-1.8, 0.0, 5.0, 4.9, 4.9], "r²SCAN+rVV10": [-1.96, 0.0, 5.0, 4.9, 4.9], "optB88-vdW": [-1.71, 0.0, 5.0, 4.9, 4.9], "RPBE": [-0.13, 0.0, 1.4, 1.3, 1.2]}, {"step": "chd* → cyclo[CH2CHCHCHCHCH]* + H*", "times": "21/5", "rev-vdW-DF2": [-0.55, 0.15, 12.5, 12.6, 12.6], "r²SCAN+rVV10": [-0.64, 0.11, 12.8, 12.9, 12.9], "optB88-vdW": [-0.47, 0.26, 11.3, 11.6, 11.8], "RPBE": [-0.35, 0.3, 10.8, 11.2, 11.5], "bonds_at_the_saddle": "C–H 1.38 Å", "log10_prefactor": 13.8}, {"step": "cyclo[CH2CHCHCHCHCH]* → C6H6* + H*", "times": "21/5", "rev-vdW-DF2": [-0.71, 0.34, 10.5, 11.0, 11.3], "r²SCAN+rVV10": [-0.61, 0.44, 9.4, 10.1, 10.5], "optB88-vdW": [-0.66, 0.44, 9.5, 10.1, 10.6], "RPBE": [-0.56, 0.48, 9.0, 9.7, 10.3], "bonds_at_the_saddle": "C–H 1.47 Å", "log10_prefactor": 14.0}, {"step": "C6H6* → C6H6(g)", "times": "21/5", "rev-vdW-DF2": [1.79, 1.79, -2.1, 1.2, 3.5], "r²SCAN+rVV10": [1.88, 1.88, -3.1, 0.4, 2.8], "optB88-vdW": [1.63, 1.63, -0.4, 2.6, 4.7], "RPBE": [0.01, 0.01, 13.0, 13.1, 13.1], "log10_prefactor": 16.9}, {"step": "CHCCHCHC* → CCHCHC* + CH*", "times": "6/5", "rev-vdW-DF2": [0.39, 1.11, 1.4, 3.4, 4.8], "r²SCAN+rVV10": [0.41, 1.06, 1.9, 3.8, 5.2], "optB88-vdW": [0.43, 1.18, 0.7, 2.8, 4.3], "RPBE": [0.55, 1.32, -0.8, 1.6, 3.3], "bonds_at_the_saddle": "C–C 1.93 Å", "log10_prefactor": 13.2}, {"step": "CCHCHC* → 2 CHC*", "times": "6/5", "rev-vdW-DF2": [0.29, 1.38, -0.5, 2.0, 3.8], "r²SCAN+rVV10": [0.21, 1.32, 0.2, 2.5, 4.2], "optB88-vdW": [0.34, 1.45, -1.2, 1.4, 3.3], "RPBE": [0.37, 1.49, -1.6, 1.1, 3.0], "bonds_at_the_saddle": "C–C 1.98 Å", "log10_prefactor": 14.2}, {"step": "CHC* + H* → C2H2*", "times": "12/5", "rev-vdW-DF2": [-0.31, 0.82, 5.1, 6.6, 7.7], "r²SCAN+rVV10": [-0.29, 0.84, 4.9, 6.5, 7.6], "optB88-vdW": [-0.34, 0.83, 4.9, 6.5, 7.6], "RPBE": [-0.39, 0.85, 4.8, 6.3, 7.5], "bonds_at_the_saddle": "C–H 1.77 Å", "log10_prefactor": 13.8}, {"step": "2 CH* → C2H2*", "times": "3/5", "rev-vdW-DF2": [-0.32, 0.75, 5.0, 6.5, 7.4], "r²SCAN+rVV10": [-0.52, 0.66, 6.0, 7.3, 8.1], "optB88-vdW": [-0.28, 0.78, 4.6, 6.1, 7.2], "RPBE": [-0.31, 0.78, 4.7, 6.2, 7.2], "bonds_at_the_saddle": "C–C 1.90 Å", "log10_prefactor": 13.0}, {"step": "C2H2* + H* → CH2CH*", "times": "3", "rev-vdW-DF2": [0.68, 0.93, 3.0, 4.7, 6.0], "r²SCAN+rVV10": [0.66, 0.91, 3.1, 4.8, 6.0], "optB88-vdW": [0.59, 0.93, 3.0, 4.7, 6.0], "RPBE": [0.53, 0.88, 3.4, 5.1, 6.3], "bonds_at_the_saddle": "C–H 1.27 Å", "log10_prefactor": 12.9}, {"step": "CH2CH* + H* → C2H4*", "times": "3", "rev-vdW-DF2": [-0.02, 0.58, 7.2, 8.3, 9.1], "r²SCAN+rVV10": [-0.04, 0.58, 7.2, 8.4, 9.1], "optB88-vdW": [-0.08, 0.58, 7.1, 8.3, 9.1], "RPBE": [-0.13, 0.57, 7.3, 8.4, 9.2], "bonds_at_the_saddle": "C–H 1.75 Å", "log10_prefactor": 13.4}, {"step": "C2H4* → C2H4(g)", "times": "3", "rev-vdW-DF2": [1.1, 1.1, 5.0, 7.0, 8.3], "r²SCAN+rVV10": [1.29, 1.29, 3.0, 5.3, 6.9], "optB88-vdW": [1.01, 1.01, 5.9, 7.8, 9.0], "RPBE": [0.24, 0.24, 13.0, 13.1, 13.1], "log10_prefactor": 16.7}]}]}, "competing_reactions": {"fastest_steps_of_each_reactant_and_ligand": {"Ni(acac)2*": [{"step": "Ni(acac)2* → Ni(CH3C(O)CHC(CH2)O)(acac)* + H*", "values": "as above"}, {"step": "Ni(acac)2* → Ni(acac)* + acac*", "note": "Its lowest proposed path only rose, with no saddle, so the barrier is a lower bound for that path.", "rev-vdW-DF2": [0.31, 0.6, 7.4, 8.6, 9.4], "r²SCAN+rVV10": [0.21, 0.39, 9.7, 10.5, 11.1], "optB88-vdW": [0.26, 0.52, 8.3, 9.3, 10.0], "RPBE": [-0.87, 0.25, 11.2, 11.7, 12.1], "log10_prefactor": 13.9}, {"step": "Ni(acac)2* + H* → Ni(acac)* + Hacac*", "note": "Its top is the highest of several saddles.", "rev-vdW-DF2": [0.78, 1.18, 0.7, 3.1, 4.9], "r²SCAN+rVV10": [0.92, 1.28, -0.3, 2.3, 4.2], "optB88-vdW": [0.71, 1.09, 1.6, 3.9, 5.5], "RPBE": [-0.58, 0.56, 7.3, 8.6, 9.5], "bonds_at_the_saddle": "Ni–O 2.45 Å, O–H 0.99 Å", "log10_prefactor": 13.6}, {"step": "Ni(acac)2* → Ni(acac)2(g)", "rev-vdW-DF2": [2.17, 2.17, -2.7, 1.5, 4.3], "r²SCAN+rVV10": [2.93, 2.93, -10.7, -5.2, -1.3], "optB88-vdW": [2.18, 2.18, -2.7, 1.4, 4.3], "RPBE": [-1.53, 0.0, 13.0, 13.1, 13.1], "log10_prefactor": 20.6}], "chd*": [{"step": "chd* → cyclo[CH2CHCHCHCHCH]* + H*", "values": "as above"}, {"step": "chd* → chd(g)", "rev-vdW-DF2": [1.8, 1.8, -1.3, 2.0, 4.3], "r²SCAN+rVV10": [1.96, 1.96, -3.0, 0.6, 3.1], "optB88-vdW": [1.71, 1.71, -0.4, 2.7, 4.9], "RPBE": [0.13, 0.13, 13.0, 13.1, 13.1], "log10_prefactor": 17.8}], "acac*": [{"step": "acac* → CH3C(O)CHC(CH2)O* + H*", "rev-vdW-DF2": [-0.05, 0.72, 7.3, 8.4, 9.2], "r²SCAN+rVV10": [-0.11, 0.85, 5.8, 7.2, 8.2], "optB88-vdW": [0.0, 0.74, 7.0, 8.2, 9.0], "RPBE": [0.05, 0.65, 7.9, 8.9, 9.7], "bonds_at_the_saddle": "C–H 1.47 Å", "log10_prefactor": 14.7}]}, "the_precursor_alone": {"about": "One dose and purge of the precursor on the clean face at 400 °C, in rev-vdW-DF2's simulation.", "gases_given_off_less_taken_up_per_nm2": {"H2(g)": 11, "CO(g)": 6.3, "Ni(acac)2(g)": -1.6, "CH2CO(g)": 0.056}, "left_on_each_nm2": {"C2*": 4.7, "C*": 0.093}, "one_of_its_routes": "Ni(acac)2(g) → Ni(s) + 4 CO(g) + 7 H2(g) + 3 C2*", "steps": [{"step": "Ni(acac)2(g) → Ni(acac)2*", "values": "as above"}, {"step": "Ni(acac)2* → Ni(CH3C(O)CHC(CH2)O)(acac)* + H*", "values": "as above"}, {"step": "Ni(CH3C(O)CHC(CH2)O)(acac)* → Ni(acac)* + CH3C(O)CHC(CH2)O*", "values": "as above"}, {"step": "Ni(acac)* → Ni(CH3C(O)CHC(CH2)O)* + H*", "values": "as above"}, {"step": "Ni(CH3C(O)CHC(CH2)O)* → Ni* + CH3C(O)CHC(CH2)O*", "values": "as above"}, {"step": "CH3C(O)CHC(CH2)O* → CH2C(O)CHC(CH2)O* + H*", "times": "2", "values": "as above"}, {"step": "CH2C(O)CHC(CH2)O* → CH2C(O)CHCO* + CH2*", "times": "2", "values": "as above"}, {"step": "CH2C(O)CHCO* → CH2C(CH)O* + CO*", "times": "2", "values": "as above"}, {"step": "CH2C(CH)O* → CH2CO* + CH*", "times": "2", "values": "as above"}, {"step": "CH2CO* → CHCO* + H*", "times": "2", "values": "as above"}, {"step": "CHCO* → CO* + CH*", "times": "2", "values": "as above"}, {"step": "CO* → CO(g)", "times": "4", "values": "as above"}, {"step": "CH2* → CH* + H*", "times": "2", "values": "as above"}, {"step": "2 CH* → C2H2*", "times": "3", "values": "as above"}, {"step": "C2H2* → CHC* + H*", "times": "3", "rev-vdW-DF2": [0.31, 1.13, 2.9, 4.8, 6.1], "r²SCAN+rVV10": [0.29, 1.13, 2.9, 4.8, 6.2], "optB88-vdW": [0.34, 1.17, 2.4, 4.4, 5.8], "RPBE": [0.39, 1.24, 1.7, 3.9, 5.3], "bonds_at_the_saddle": "C–H 1.77 Å", "log10_prefactor": 14.7}, {"step": "CHC* → C2* + H*", "times": "3", "rev-vdW-DF2": [0.51, 1.3, 1.0, 3.1, 4.7], "r²SCAN+rVV10": [0.42, 1.28, 1.2, 3.3, 4.8], "optB88-vdW": [0.53, 1.35, 0.4, 2.6, 4.2], "RPBE": [0.57, 1.35, 0.4, 2.7, 4.3], "bonds_at_the_saddle": "C–H 1.46 Å", "log10_prefactor": 14.5}, {"step": "2 H* → H2*, with no saddle by assumption", "times": "7", "values": "as above"}, {"step": "H2* → H2(g)", "times": "7", "values": "as above"}, {"step": "Ni* → Ni(s)", "values": "as above"}]}, "by_thermodynamics": {"about": "Each reactant's most favourable overall reaction by itself or with the film, whatever its rate, among the calculated solids and this network's gases, by rev-vdW-DF2's free energy at 300 °C.", "Ni(acac)2": {"reaction": "Ni(acac)2(g) → Ni(s) + 9/2 C(s) + 2 CO2(g) + 7/2 CH4(g)", "electronic energy, and free energy at 200, 300 and 400 °C with each gas at 1 bar, in eV": {"rev-vdW-DF2": [-2.75, -5.83, -6.41, -6.97], "r²SCAN+rVV10": [-2.54, -5.63, -6.2, -6.77], "optB88-vdW": [-2.71, -5.79, -6.37, -6.93], "RPBE": [-3.05, -6.14, -6.71, -7.27]}, "agreement": "The functionals agree on the sign at 300 °C, where they differ by up to 0.51 eV, or 8% of its mean size."}, "chd": {"reaction": "chd(g) → 4 C(s) + 2 CH4(g)", "electronic energy, and free energy at 200, 300 and 400 °C with each gas at 1 bar, in eV": {"rev-vdW-DF2": [-2.61, -3.19, -3.29, -3.38], "r²SCAN+rVV10": [-2.76, -3.33, -3.44, -3.53], "optB88-vdW": [-2.65, -3.22, -3.32, -3.42], "RPBE": [-2.14, -2.71, -2.81, -2.91]}, "agreement": "The functionals agree on the sign at 300 °C, where they differ by up to 0.63 eV, or 20% of its mean size."}}, "decomposition_in_the_gas": {"method": "Single points in Gaussian bases in our DFT code, on PBE0-D3(BJ) structures, for the single steps that a search with the learned potential OrbMol-v2 found likeliest. Saddles have transition-state theory's rates, and bonds that break without one a ceiling, from rejoining at every collision. The rates are for 10 Pa of the vapour in 100 Pa of N2, and are forward ones alone, so less is lost where the products rejoin. Surfaces, chains and routes of several steps aren't counted, and can be far faster. Against 5 measured rates of silanes' and aluminium alkyls' eliminations at high pressure, the rates were off by a mean factor of 18.1 in ωB97M-V, 19.8 in PBE0-D3(BJ) and 86.0 in r²SCAN-D4. As free-energy barriers, in ωB97M-V, 8 differences between them of over 0.2 eV (0.68 on average) were 29% off, and 100% had the right sign. So ωB97M-V missed our pass mark (tenfold, with differences under 50% off and 85% right in sign). No transition metal's rate was checked, nor the slowing at low pressure. These rates aren't in the simulation.", "Ni(acac)2": {"fastest_at_400_°C": "Ni(acac)2 → Ni(acac)(CH3) + CH3C(O)CHCO", "doubts": ["Some of these results are doubtful; see the notes after them."], "log10 of a ceiling on the calculated channels' forward rate per second at 200, 300 and 400 °C": {"ωB97M-V": [-10.2, -6.0, -3.0], "PBE0-D3(BJ)": [-9.4, -5.3, -2.4], "r²SCAN-D4": [-10.0, -4.3, -0.3], "ωB97M(2)": [-12.4, -6.2, -1.9], "CCSD(T)": [-10.5, -4.7, -0.6]}, "notes_on_the_results": {"doubts": ["The fastest channel, Ni(acac)2 → Ni(acac)(CH3) + CH3C(O)CHCO, needs a change of spin, so its real rate may be lower by many powers of ten.", "ωB97M-V's barrier of Ni(acac)2 → Ni(acac)(CH3) + CH3C(O)CHCO is 31 kJ/mol above CCSD(T)'s 192 (both electronic), so the main value is unsure."]}}, "chd": {"fastest_at_400_°C": "chd → cyclo[CH2CHCHCHCHCH] + H", "doubts": ["A molecule with a ring or a multiple bond often falls apart fastest by a shift of hydrogen, a retro-ene step or its ring's opening, which the total lacks."], "log10 of a ceiling on the calculated channels' forward rate per second at 200, 300 and 400 °C": {"ωB97M-V": [-17.9, -11.9, -7.6], "PBE0-D3(BJ)": [-15.8, -10.2, -6.2], "r²SCAN-D4": [-14.8, -9.3, -5.4], "ωB97M(2)": [-18.4, -12.3, -7.9], "CCSD(T)": [-18.5, -12.3, -8.0]}}}}, "simulated_growth": {"about": "Simulated every 25 °C. Growth is the metal's atoms a nm² in the last cycle, and counts from 0.15. It's unlimited, as in chemical vapour deposition, if it's over 30 or if a dose of the precursor by itself still deposits over a quarter as much after 200 to 1,900 s of it, on the shared steps, which lack any traps or routes that this cycle's add. That deposit may then still be changing, by tenfold or more. What one reactant deposits otherwise is named at about that share, and etching is a net loss of the metal. Such rates assume an endless supply of gas. Self-limited growth needn't be saturated, since the cycle may clear the residues that stop a reactant by itself. A window is where growth is self-limited, the metal's share of the deposit is within 9 at.% of the film's, the precursor doesn't go on depositing with its residues, and no foreign solid is named. One is named only if it's favoured at the end of every dose (in unlimited growth, of the precursor's), among the elements and the incomplete set of compounds, nearly all binary, that were calculated. The face also has to hold over one atom a nm² of each of its foreign elements, even if only in whole ligands, so a solid may be favoured within a window too. Of several, the one that gains most for each of its atoms is named, though another may be more stable. All four functionals put every checked deposition from a halide, a carbonyl or RuO4 too far uphill, by about half of its enthalpy's mean size, so a lack of growth, or etching, may be false even where they agree.", "doubt": "With no Hubbard U, rev-vdW-DF2 forms NiO from its elements with a static energy of -1.50 eV, 40% less in size than r²SCAN+rVV10's -2.51, so it may miss an oxide. The precursor's carbon has no sink in the model's main runs, so any that stays shuts the face, and limits the growth by assumption. A lack of deposition by the precursor alone, or a window's upper end, is therefore no sign that it's stable. In the other limit, if its carbon can also become graphite with no barrier, which may be too easy, the precursor alone first goes on depositing at 225 °C in rev-vdW-DF2. Only bare C atoms and chains become graphite, so any other fragments can jam the face, and delay that by over 100 K.", "rev-vdW-DF2": {"outcomes": {"50 °C": "no growth of Ni", "75 to 225 °C": "no growth of Ni, with solid C favoured", "250 to 350 °C": "self-limited growth, with solid C favoured", "375 to 650 °C": "no growth of Ni, with solid C favoured"}, "°C": [100, 150, 200, 250, 300, 350, 400], "Ni in a cycle": [0, 0.012, 0.1, 0.2, 0.46, 0.21, 0], "Ni from the precursor alone, with no sink for its carbon": [0, 0, 0, 0, 0, 0, 0], "Ni from the precursor alone, if its residues can form solids, and its carbon graphite, with no barrier": [0, 0, 0.069, 2.1, 30, 280, 1900], "C left in broken ligands by its first dose": [9.5, 9.5, 9.4, 9.0, 9.5, 9.5, 9.5], "at_225_°C_where_the_cycles_give_no_growth": {"left_on_each_nm2": {"CHCCHCHC*": 3.1, "CCHCHC*": 0.35, "CO*": 0.35, "CCHCHCCHC*": 0.27}, "most_limiting_step": "C6H6* → C6H6(g), in the dose and purge of chd. Its barrier on the bare face is 1.79 eV. Made ten times faster both ways, it raises the growth a few cycles later from 0.12 to 0.26, the most of 22 tried that pile up no residue. Over the last 20 of 200 more cycles the mean growth is 0.27 with that haste, and 0.12 without."}}, "r²SCAN+rVV10": {"outcomes": {"50 to 75 °C": "no growth of Ni", "100 to 200 °C": "no growth of Ni, with solid C favoured", "225 to 425 °C": "self-limited growth, with solid C favoured", "450 to 650 °C": "no growth of Ni, with solid C favoured"}, "°C": [100, 150, 200, 250, 300, 350, 400], "Ni in a cycle": [0, 0.015, 0.13, 0.82, 0.99, 1.1, 0.7], "Ni from the precursor alone, with no sink for its carbon": [0, 0, 0, 0, 0, 0, 0], "Ni from the precursor alone, if its residues can form solids, and its carbon graphite, with no barrier": [0, 0.014, 0.41, 8.4, 110, 990, 6300], "still_changing_in_the_last_cycle": "75 °C", "earlier_cycles_that_did_grow_where_the_last_doesn't,_if_ten_or_more": {"200 °C": 10}, "C left in broken ligands by its first dose": [8.1, 9.5, 9.5, 9.5, 9.5, 9.5, 9.5], "at_200_°C_where_the_cycles_give_no_growth": {"left_on_each_nm2": {"CHCCHCHC*": 3.0, "CO*": 1.1, "CCHCHC*": 0.39, "CHC*": 0.18}, "most_limiting_step": "CHCCHCHC* + CH* → CHCHCCHCHC*, in the dose and purge of Ni(acac)2. Its barrier on the bare face is 0.95 eV. Made ten times faster both ways, it raises the growth a few cycles later from 0.13 to 0.21, the most of 32 tried that pile up no residue. Over the last 20 of 200 more cycles the mean growth is 0.21 with that haste, and 0.13 without."}}, "optB88-vdW": {"outcomes": {"50 °C": "no growth of Ni", "75 to 175 °C": "no growth of Ni, with solid C favoured", "200 to 400 °C": "self-limited growth, with solid C favoured", "425 to 650 °C": "no growth of Ni, with solid C favoured"}, "°C": [100, 150, 200, 250, 300, 350, 400], "Ni in a cycle": [0, 0.025, 0.49, 1.8, 2.2, 1.1, 0.41], "Ni from the precursor alone, with no sink for its carbon": [0, 0, 0, 0, 0, 0, 0], "Ni from the precursor alone, if its residues can form solids, and its carbon graphite, with no barrier": [0, 0.018, 0.35, 8.0, 100, 850, 5300], "still_changing_in_the_last_cycle": "50 °C", "C left in broken ligands by its first dose": [9.7, 9.5, 9.4, 9.4, 9.5, 9.5, 9.5], "at_175_°C_where_the_cycles_give_no_growth": {"left_on_each_nm2": {"CO*": 6.9, "CHCCHCHC*": 0.82}, "most_limiting_step": "CO* → CO(g), in the dose and purge of chd. Its barrier on the bare face is 1.93 eV. Made ten times faster both ways, it raises the growth a few cycles later from 0.12 to 0.42, the most of 30 tried that pile up no residue. Over the last 20 of 200 more cycles the mean growth is 0.39 with that haste, and 0.12 without."}}, "RPBE": {"outcomes": {"50 to 650 °C": "no growth of Ni"}, "°C": [100, 150, 200, 250, 300, 350, 400], "Ni in a cycle": [0, 0, 0, 0, 0, 0, 0], "Ni from the precursor alone, with no sink for its carbon": [0, 0, 0, 0, 0, 0, 0], "Ni from the precursor alone, if its residues can form solids, and its carbon graphite, with no barrier": [0, 0, 0, 0, 0, 0, 0], "C left in broken ligands by its first dose": [0, 0, 0, 0, 0, 0, 0], "at_400_°C_where_the_cycles_give_no_growth": {"left_on_each_nm2": {}}}, "rev-vdW-DF2, if every adsorbate crowds every other": {"50 to 150 °C": "no growth of Ni, with solid C favoured", "175 to 400 °C": "self-limited growth, with solid C favoured", "425 to 650 °C": "no growth of Ni, with solid C favoured"}}, "one_simulated_cycle": {"about": "Cycle 3 of rev-vdW-DF2's simulation at 300 °C, on each nm². Only the largest amounts are given.", "doses": [{"dose": "Ni(acac)2", "gases_given_off_less_taken_up": {"H2(g)": 2.2, "CO(g)": 1.8, "Ni(acac)2(g)": -0.46, "CH2CO(g)": 0.019, "C6H6(g)": 0.0076}, "left_after_its_purge": {"CHCCHCHC*": 2.1, "CCHCHCCHC*": 1.5, "CCHCHC*": 0.31}}, {"dose": "chd", "gases_given_off_less_taken_up": {"chd(g)": -12000000, "C6H6(g)": 12000000, "H2(g)": 12000000, "C2H4(g)": 1.2, "CH4(g)": 0.43, "cyclo[CH2CH2CH2CH2CHCH](g)": 0.32}, "left_after_its_purge": {"CHCCHCHC*": 1.9, "CCHCHCCHC*": 0.8, "CCHCHC*": 0.65, "C2*": 0.44, "CHC*": 0.1}}]}, "simulated_window_up_to_400_°C": {"rev-vdW-DF2": "none", "r²SCAN+rVV10": "none", "optB88-vdW": "none", "RPBE": "none", "agreement": "No functional has one.", "rev-vdW-DF2, if every adsorbate crowds every other": "none", "self-limited growth, without the window's other conditions": {"rev-vdW-DF2": "250 to 350 °C", "r²SCAN+rVV10": "225 to 400 °C", "optB88-vdW": "200 to 400 °C", "RPBE": "none"}}}